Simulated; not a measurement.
{"formula": "La3Co2Zn2", "space_group": "C2/m", "property": "surface energy and work function", "of": {"face": "(1 0 0)", "terminations": ["Zn, with La at 0.23 Å beneath it as cut", "La, with Co at 0.15 Å beneath it as cut"]}, "method": {"name": "r²SCAN on a slab", "program": "dft", "known_error": "In our r²SCAN tests on four faces of Fe and Ni, work functions were 0.25 to 1.0 eV too low, and Fe's mean surface energy matched measurement; other magnets' are untested."}, "notes": ["The slab was started in the crystal's magnetic order, and no other was tried at the face.", "The surface stress is rough: in our test on one face of a metal, it went from 0.8 to 1.9 N/m with the mesh and the thickness.", "The moments are sizes, for each element's outermost atoms, however deep those lie. Each is within a sphere whose radius is about 0.4 of its atom's shortest bond, so a change in that bond at the face changes the value by that alone.", "The cut breaks 15.3 La–Zn (3.11 to 3.31 Å), 9.2 La–Co (3.17 to 3.22 Å), 9.2 La–La (3.97 to 4.02 Å) and 3.1 Co–Zn (2.61 Å) bonds per nm², for the two new faces together.", "The slab's two sides differ, so its energy and stress are their means, and any pair of numbers is in the order of the terminations.", "The slab is bare and stoichiometric. A learned potential (PET-OMat) chose its cut and starting positions, from which r²SCAN relaxed it, with its middle held. A reconstruction may have been missed, and no other thickness was tried.", "The remaining notes are on the crystal's structure and ground state.", "r²SCAN puts the magnetic metals Cr, Fe and Co too low in energy beside many of their compounds, so one that has been made can seem unstable, most of all where that element is among its competing phases.", "r²SCAN can give a metal moments that are too large, or that the real one lacks, and can choose the wrong order."], "values": {"mean_surface_energy_J_per_m2": 1.04, "work_function_eV": [3.38, 2.98], "mean_tensile_surface_stress_averaged_over_directions_N_per_m": 0.4, "outer_atoms_move_out_from_slab_middle_A": [{"Zn": -0.03}, {"La": 0.04}], "moment_within_spheres_of_topmost_atoms_μB": [{"Co": 1.46}, {"Co": 1.35}], "their_moment_within_spheres_in_the_crystal_μB": [{"Co": 1.51}, {"Co": 1.51}]}, "structure": {"cell": {"a": 11.281, "b": 3.952, "c": 8.273, "beta": 114.05}, "sites": [["La", "2a", 0, 0, 0], ["La", "4i", 0.1866, 0, 0.6622], ["Co", "4i", 0.2988, 0, 0.0515], ["Zn", "4i", 0.4778, 0, 0.6759]], "relaxed_in": "r²SCAN", "starting_structure": "a calculated one from the Alexandria database", "slab": {"atoms": 14, "thickness_A": 10.3, "surface_cell": {"a": 3.95, "b": 8.27, "gamma": 90.0}}}, "ground_state": {"method": "r²SCAN", "program": "dft", "energy_above_hull_meV_per_atom": 45, "magnetic_order": "antiferromagnetic"}, "notes_on_the_results": {"notes": ["Another cut of this face gives 1.13 J/m², as the mean of its two sides."]}, "run_times": {"this_property": ["The learned potential PET-OMat, first guess at the structure, which DFT may not use (14 atoms): 17 s on 4 vCPUs (Intel Xeon).", "The learned potential PET-OMat, screening and relaxations of candidate slabs, 3 runs (at most 96 atoms): from 42 s (1 face) to 4.2 min (13 faces) on 16 vCPUs, summing to 5.8 min.", "r²SCAN relaxation in a fixed cell, 5 runs (spin-polarised, cell with vacuum): from 82 s (14 atoms, 50 k-points, 5 steps) to 7.4 min (28 atoms, 30 k-points, 8 steps) on 16 vCPUs, summing to 20 min.", "r²SCAN single point, 9 runs (spin-polarised): from 85 s (14 atoms, 672 k-points) to 12 min (28 atoms, 56 k-points, cell with vacuum) on 16 vCPUs, summing to 32 min.", "Together these used 16 vCPU-hours.", "These runs were for 5 cuts of its faces together."]}}